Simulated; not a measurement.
{"formula": "Rb2ZrSe3", "space_group": "Cmcm", "property": "refractive index and optical absorption", "method": {"name": "r²SCAN+rVV10 by independent particles, moved to HSE06's gap, without excitons, local fields, phonons or spin–orbit coupling", "program": "dft", "known_error": "In our tests on 54 crystals with direct gaps over 1.2 eV, it missed the refractive index measured below the gap by 3% on average, while Abbe numbers were about a quarter too high, and absorption near the edge was often only half the measured."}, "notes": ["The onsets share the error of HSE06's gap. In our tests on 150 semiconductors to which it gave 1 to 4 eV, HSE06 missed the measured gap by 0.3 eV on average, and was up to about 1 eV too narrow in ionic ones.", "Coordinates of k are in the reciprocal axes of the conventional cell.", "The remaining notes are on the crystal's structure and ground state.", "The gap in r²SCAN+rVV10 is typically 20 to 30% too narrow, by our tests."], "caution": "The crystal's structure or ground state is in some doubt; see the notes after the results.", "structure": {"cell": {"a": 12.544, "b": 9.136, "c": 7.108}, "sites": [["Rb", "8g", 0.1562, 0.1674, 0.25], ["Zr", "4c", 0, 0.5857, 0.25], ["Se", "4c", 0, 0.8562, 0.25], ["Se", "8e", 0.3557, 0, 0]], "relaxed_in": "r²SCAN+rVV10", "starting_structure": "a calculated one from the Alexandria database"}, "values": {"refractive_index_at_long_wavelengths": 2.23, "electronic_permittivity": 4.96, "refractive_index_at_589_nm": 2.66, "refractive_index_at_589_nm_by_polarisation": {"along a": 2.27, "along b": 2.34, "along c": 3.26}, "birefringence_at_long_wavelengths": 0.22, "birefringence_at_589_nm": 0.991, "abbe_number": null, "onset_of_direct_absorption_at_1_per_μm_eV": 2.08, "onset_above_band_gap_eV": 0.02, "onset_of_direct_absorption_at_10_per_μm_eV": 2.26, "direct_absorption_at_589_nm_per_μm": 1.7, "efficiency_of_an_ideal_solar_cell_0.5_μm_thick_by_direct_absorption_percent": 20.8}, "ground_state": {"method": "r²SCAN+rVV10", "program": "dft", "energy_above_hull_meV_per_atom": 0, "magnetic_order": "none"}, "notes_on_the_results": {"notes": ["Every transition is moved up by 0.47 eV, which makes the least direct gap 2.06 eV, as in HSE06. That is also its band gap.", "The transition across r²SCAN+rVV10's least direct gap, at the zone-boundary point k = (1, 0, 0), is weak: its Kane energy 2|p|²/m is 0.91 eV, as a mean over polarisations (0.00 along a, 0.00 along b and 2.7 along c). The first transition at that point whose mean Kane energy is 1 eV or more lies 0.48 eV higher.", "Some polarisation reaches 1 per μm at 2.06 eV, and at 3.35 eV all of them do, a spread of 1.29 eV. By axis, it is first reached at 2.67 eV along a, 3.35 eV along b and 2.06 eV along c.", "Up to 9 eV, the mean ε₂, smoothed by 0.1 eV, has peaks of 2.2 at 2.3 eV, 6.5 at 4.3 eV and 5.8 at 6.0 eV.", "Light of 589 nm lies above the direct gap, so the index there is the real part of a complex one, which we haven't tested and which can change fast with the wavelength. The mean index doesn't rise from 656 nm to 486, where it is 2.45 and 2.39, so it has no Abbe number.", "Sunlight (AM1.5G) offers 13.3 mA/cm² above the band gap of 2.06 eV, of which a film 500 nm thick on a mirror, with no reflection at its front, absorbs 12.8. With only the radiative loss of a perfect absorber with that gap, a film's efficiency would be 20.8%.", "The remaining notes are on the crystal's structure and ground state.", "Learned potentials relaxed some other structures of this formula and put them higher, and DFT didn't calculate them, so one may still be lower."]}, "run_times": {"this_property": ["HSE06 single point with band energies (12 atoms, 36 k-points, bands at 2 k-points): 20 s on 16 vCPUs (AMD EPYC).", "r²SCAN+rVV10 single point with independent-particle optics (12 atoms, 36 k-points, 158 bands, k·p interpolation between the k-points): 63 s on 4 vCPUs (Intel Xeon).", "r²SCAN+rVV10 single point with independent-particle optics (12 atoms, 36 k-points, 1 k-point for the optics, 35 empty bands): 41 s on 4 vCPUs (Intel Xeon).", "Together these used 12 vCPU-minutes."]}}